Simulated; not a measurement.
{"what": "Modifying a surface, as before an etch: added Br, on bare Mo(211)", "coverage": "16 Br atoms in the cell, which is 16.5 per nm², or 2 for each (1×1) cell of the unreconstructed face", "series": "The coverage changes, through 1, 2, 4, 6, 8, 12 and 16 in the cell.", "method": "Plane-wave PAW DFT in our DFT code, with a smooth cutoff centred on 570 eV, a shifted 3×4 mesh, a dipole correction, and Gaussian smearing of 0.2 eV, extrapolated to zero. Slabs and gases were relaxed in r²SCAN+rVV10. RPBE and rev-vdW-DF2 are single points on the r²SCAN+rVV10 structures and lattice, and of those only rev-vdW-DF2 has dispersion. The cell keeps the untreated lattice, so a modified layer can be strained. Energies have no zero-point, thermal or spin–orbit terms, and none is a barrier. Each slab's energy had a search for lower electronic states, spin-polarised ones included. Each gas is the lowest of a few shapes, in each functional's own lowest spin, which needn't be the measured ground state.", "starting_surface": "Mo₆₄, over 96.8 Å². The slab was cut from the bulk crystal, with 8 atomic layers. The lowest 3 are held at the bulk's places.", "search": "Basin hopping with short anneals, on the learned potentials PET-MAD-XS and PET-MAD-S (1.6), which have no spin, tried 20,109 structures, with the added atoms on the surface, in its bonds and beneath it. From the lowest, 400 more were tried on another learned potential. In at least one round the lowest there didn't count, as part of its layer had come off or stood too high. The lowest structures with other added elements were also tried here, first on a learned potential. The surface's own atoms could move, but none was added or lost. A structure didn't count if a molecule had come off, if two like added atoms had bonded, if one lay among the held atoms, or if it stood over 6 Å above the starting top. As that limit had refused lower structures here, a last search of 6,919 more, and then on the other potential, allowed 9 Å. DFT calculated 11 of them and relaxed 11, with PET-MAD-S choosing the optimiser's steps. 16 others went uncalculated, for want of time. The lowest in this cell needn't be the real surface's form, nor one that it can reach.", "known_errors": "This kind's check against measurements passed for structures, and missed for energies and levels. In r²SCAN+rVV10, 25 bond lengths of adatoms on metals, Si and Ge were off by a mean 1.3% (0.03 Å), and the commonest site was right in all 30 layers, though for I on Ni(100) the lowest structure was a rebuilt one, and not the measured overlayer. It overbound H, O, Cl and I on metals by a mean 12% of the bond to the free atom (0.41 eV in 14 cases, against a mark of 8%), and by 28% in the four with a halogen. On those 14, rev-vdW-DF2 erred by 12% and RPBE by 5%. They take the lowest calculated coverage, which can be below the measured one. In r²SCAN+rVV10, eight changes of a work function, ionisation energy or electron affinity were off by a mean 38% (0.51 eV, against a mark of 25%), and 11 of 12 measured signs were right. The largest error was 87% (2.6 eV), for O on diamond, where the search found a rebuilt layer that the real surface needn't have. Against nine measured enthalpies of reactions among main-group gases, the bare electronic energies were off by a mean 2% (0.16 eV) in r²SCAN+rVV10, 8% in RPBE, 5% in rev-vdW-DF2 and 2% in HSE06. Against four of tungsten's fluorides, which also lack spin–orbit coupling, r²SCAN+rVV10 overbound by a mean 7% (0.9 eV). Removal energies haven't been checked against measurements, and aren't etch rates. They can jump by several eV between coverages, with how well the hole heals. Of about 1,600 whose remaining atoms another calculation also reached, a fifth were over 10% lower with the rest in its lowest known form. RPBE's removal energies can be far below the others'. In one test each on Si, TiN and HfO₂, relaxing the slabs in RPBE at its own volume raised them by 1, 5 and 19% (up to 0.65 eV), which closed under a fifth of that difference. A second search, twice as hard and from another seed, ended over 0.05 eV a cell above or below the first in 3 of 78 plain overlayers, and in 33 of 76 rebuilt layers. Those 33 differed by a median 3% of the mean reaction energy (0.04 eV), and four by over 10%. On the same structures and one k-point, VASP differed from our DFT code by a mean 0.7% in both 173 reaction energies (0.01 eV) and 100 removal energies (0.03 eV). Lower structures can still have been missed. A rebuilt layer's shift of levels depends on the structure that its search ended in, which all the methods share. In 76 such layers a second search moved it by a mean 22% (0.24 eV) in r²SCAN+rVV10, and by up to 2 eV, with a change of sign. It moved 78 plain overlayers' shifts by a mean 4%, and seven of those by 0.05 to 0.5 eV.", "doubts": ["Some of these results are doubtful; see the notes after them."], "lowest_structure_in_r²SCAN+rVV10": "Back bonds broken in the cell: 16. Added atoms that lie beneath a neighbour: 4. Atoms other than H, N, O, S and halogens that lie over 1.2 Å from the starting places that they best match: 4 Mo (up to 7.5 Å; 4 lifted by over 1.5 Å, and at most 6.8). New bonds among the surface's own atoms: 2 Mo–Mo.", "reaction_energies_eV (negative is downhill)": [{"reaction": "1/2 Br₂(g) → Br(surface)", "mean_from_the_starting_surface": {"r²SCAN+rVV10": -1.87, "RPBE": -1.31, "rev-vdW-DF2": -1.67}, "methods_on_its_sign": "they agree", "mean_from_12_to_16_in_the_cell": {"r²SCAN+rVV10": -0.9, "RPBE": -0.63, "rev-vdW-DF2": -0.82}}, {"reaction": "Br(g) → Br(surface)", "mean_from_the_starting_surface": {"r²SCAN+rVV10": -3.04, "RPBE": -2.43, "rev-vdW-DF2": -2.91}, "methods_on_its_sign": "they agree"}, {"reaction": "HBr(g) → Br(surface) + 1/2 H₂(g)", "mean_from_the_starting_surface": {"r²SCAN+rVV10": -1.35, "RPBE": -0.84, "rev-vdW-DF2": -1.23}, "methods_on_its_sign": "they agree"}], "taking_off_an_atom": {"about": "The energy to take one atom of the surface into the gas, alone or with ligands from within 5 Å. PET-MAD-S ranked up to 12 unlike atoms that have enough within that reach, mostly with only their own and the nearest others, and DFT relaxed what the easiest of those left behind. That had no further search, so each value is an upper bound on its reaction's energy in this cell. A lone atom was taken from a modified site. Bonds and moves are net changes, since a like atom can drop into the hole. Only these products were tried.", "from_this_surface": [{"leaves_as": "MoBr₄(g)", "its_unpaired_electrons_in_r²SCAN+rVV10": 2, "energy_eV": {"r²SCAN+rVV10": 3.89, "RPBE": 3.06, "rev-vdW-DF2": 4.06}, "methods_on_the_sign": "they agree", "bonds_cut": {"Mo–Br": 6, "Mo–Mo": 2}, "net_bonds_gained_by_the_rest": {"Mo–Br": 5}, "its_ligands": "It had 4 of its 4 ligands, but by the net change it left 1 of those behind, and took 1 from other atoms.", "atoms_tried": 4, "largest_move_of_the_rest_Å": 4.91}, {"leaves_as": "MoBr₅(g)", "its_unpaired_electrons_in_r²SCAN+rVV10": 1, "energy_eV": {"r²SCAN+rVV10": 5.13, "RPBE": 3.87, "rev-vdW-DF2": 4.77}, "methods_on_the_sign": "they agree", "bonds_cut": {"Mo–Mo": 2, "Mo–Br": 9}, "net_bonds_gained_by_the_rest": {"Mo–Mo": 1, "Mo–Br": 3}, "its_ligands": "It had 4 of its 5 ligands, but by the net change it left 1 of those behind, and took 2 from other atoms.", "atoms_tried": 4, "largest_move_of_the_rest_Å": 3.84, "with_the_rest_in_its_lowest_known_form": {"about": "Another calculation reached a lower structure of the remaining atoms, by taking MoBr₅ off the surface with added Br (16 in the cell), in another structure of that surface. Getting there from this one may take several hops, which weren't calculated.", "energy_eV": {"r²SCAN+rVV10": 4.74, "RPBE": 4.4, "rev-vdW-DF2": 4.5}, "doubts": ["Some of these results are doubtful; see the notes after them."], "notes_on_the_results": {"doubts": ["It's magnetic in r²SCAN+rVV10 (3.1 μB over all atoms) but hardly or not at all in rev-vdW-DF2, so that may be r²SCAN's known excess of magnetism."]}}}, {"leaves_as": "Mo(g)", "its_unpaired_electrons_in_r²SCAN+rVV10": 6, "energy_eV": {"r²SCAN+rVV10": 6.65, "RPBE": 6.57, "rev-vdW-DF2": 7.61}, "methods_on_the_sign": "they agree", "bonds_cut": {"Mo–Mo": 2, "Mo–Br": 4}, "net_bonds_gained_by_the_rest": {"Mo–Br": 2, "Mo–Mo": 1}, "atoms_tried": 4, "largest_move_of_the_rest_Å": 1.39, "doubts": ["Some of these results are doubtful; see the notes after them."], "notes_on_the_results": {"doubts": ["In r²SCAN+rVV10 the program warned of: density in vacuum.", "In RPBE the program warned of: density in vacuum.", "In rev-vdW-DF2 the program warned of: density in vacuum."]}}], "from_the_starting_surface": [{"leaves_as": "Mo(g)", "its_unpaired_electrons_in_r²SCAN+rVV10": 6, "energy_eV": {"r²SCAN+rVV10": 7.0, "RPBE": 6.47, "rev-vdW-DF2": 7.65}, "methods_on_the_sign": "they agree", "bonds_cut": {"Mo–Mo": 5}, "atoms_tried": 3, "largest_move_of_the_rest_Å": 0.06, "doubts": ["Some of these results are doubtful; see the notes after them."], "notes_on_the_results": {"doubts": ["It's magnetic in r²SCAN+rVV10 (1.6 μB over all atoms) but hardly or not at all in RPBE, so that may be r²SCAN's known excess of magnetism.", "In r²SCAN+rVV10 the program warned of: unconfirmed state.", "In RPBE the program warned of: unconfirmed state.", "In rev-vdW-DF2 the program warned of: unconfirmed state."]}}]}, "the_modified_layer": {"about": "All in r²SCAN+rVV10, as means over each group. For the surface's own atoms, two numbers are the values before and after the modification. Bonds are judged by distance. A back bond joins two of the starting surface's atoms, other than H and terminal groups, and counts as broken once it's 25% longer or another atom has gone into it. ICOHP (more negative for a stronger covalent bond, and not a bond energy) and the bond order ICOBI come from our DFT code's own, still provisional projection, and compare only between bonds of the same elements. Bader's charges are left out where their basins are in doubt. Löwdin's depend on the projection, and show only trends.", "added_atoms": [{"atoms": "8 Br, bonded to 2 Mo", "height_over_those_Å": 1.08, "Bader_charge_e": -0.51, "Löwdin_charge_e": -0.24, "Br–Mo": {"length_Å": 2.607, "range_Å": [2.55, 2.72], "ICOHP_eV": -2.43, "ICOBI": 0.43}}, {"atoms": "4 Br, bonded to 3 Mo", "height_over_those_Å": 1.88, "Bader_charge_e": -0.53, "Löwdin_charge_e": -0.18, "Br–Mo": {"length_Å": 2.744, "range_Å": [2.59, 2.95], "ICOHP_eV": -1.63, "ICOBI": 0.26}}, {"atoms": "3 Br, bonded to 2 Mo, with at least one of those over 0.6 Å above it", "height_over_those_Å": -0.77, "Bader_charge_e": -0.5, "Löwdin_charge_e": -0.25, "Br–Mo": {"length_Å": 2.6, "range_Å": [2.55, 2.63], "ICOHP_eV": -2.47, "ICOBI": 0.47}}, {"atoms": "1 Br, bonded to 3 Mo, with at least one of those over 0.6 Å above it", "height_over_those_Å": 0.77, "Bader_charge_e": -0.57, "Löwdin_charge_e": -0.3, "Br–Mo": {"length_Å": 2.807, "range_Å": [2.65, 3.08], "ICOHP_eV": -1.68, "ICOBI": 0.26}}], "lowest_and_highest_added_atom_over_the_starting_top_Å": [0.32, 8.25], "mean_distance_to_the_nearest_like_added_atom_Å": {"Br": 3.54}, "the_surface's_atoms": [{"atoms": "8 Mo, bonded to 1 Br of the added atoms", "rise_Å": -0.05, "Bader_charge_e": [0.07, 0.18], "change_of_Löwdin_charge_e": 0.07, "back_bonds_an_atom": {"before": 7.2, "kept": 6.2, "broken": 1.0}, "kept_back_bonds": {"to": "Mo", "length_Å": [2.72, 2.703], "ICOHP_eV": [-2.0, -2.13], "ICOBI": [0.502, 0.568]}}, {"atoms": "6 Mo, bonded to 2 Br of the added atoms", "rise_Å": 0.04, "Bader_charge_e": [-0.09, 0.34], "change_of_Löwdin_charge_e": 0.21, "back_bonds_an_atom": {"before": 5.7, "kept": 4.7, "broken": 1.0}, "kept_back_bonds": {"to": "Mo", "length_Å": [2.664, 2.658], "ICOHP_eV": [-2.4, -2.42], "ICOBI": [0.67, 0.721]}}, {"atoms": "3 lifted Mo, bonded to 4 Br of the added atoms", "rise_Å": 6.11, "Bader_charge_e": [-0.16, 0.99], "change_of_Löwdin_charge_e": 0.53, "back_bonds_an_atom": {"before": 5.0, "kept": 1.0, "broken": 4.0, "new": {"Mo": 1.0}}, "kept_back_bonds": {"to": "Mo", "length_Å": [2.723, 2.822], "ICOHP_eV": [-2.27, -1.59], "ICOBI": [0.595, 0.759]}}, {"atoms": "1 lifted Mo, bonded to 5 Br of the added atoms", "rise_Å": 4.75, "Bader_charge_e": [-0.16, 1.02], "change_of_Löwdin_charge_e": 0.53, "back_bonds_an_atom": {"before": 5.0, "kept": 1.0, "broken": 4.0, "new": {"Mo": 1.0}}, "kept_back_bonds": {"to": "Mo", "length_Å": [2.723, 2.834], "ICOHP_eV": [-2.27, -1.6], "ICOBI": [0.596, 0.748]}}], "broken_back_bonds_in_the_cell": 16, "the_cell's_net_and_summed_absolute_moments_μB": {"before": [0.0, 1.5], "after": [0.02, 0.9], "note": "0.8 of that last sum lies on the held atoms at the slab's back, and not in the modified layer."}}, "levels_eV": {"work_function_before_and_after": {"r²SCAN+rVV10": [4.2, 5.06], "RPBE": [3.93, 4.8], "rev-vdW-DF2": [4.35, 5.08]}, "its_change": {"r²SCAN+rVV10": 0.86, "RPBE": 0.86, "rev-vdW-DF2": 0.72}}, "other_structures": {"others_that_r²SCAN+rVV10_relaxed_to_within_0.01_to_0.2_eV_a_cell": 0, "some_with_other_sites_or_bonds (which needn't be the next lowest)": [{"r²SCAN+rVV10_energy_above_this_one_eV_a_cell": 2.12, "added_atoms": "6 Br bonded to 1 Mo; 6 Br bonded to 3 Mo, with at least one of those over 0.6 Å above it; 4 Br bonded to 3 Mo. Broken bonds of the surface's own: 10."}, {"r²SCAN+rVV10_energy_above_this_one_eV_a_cell": 2.68, "added_atoms": "5 Br bonded to 2 Mo; 3 Br bonded to 1 Mo; 2 Br bonded to 2 Mo, with at least one of those over 0.6 Å above it; 2 Br bonded to 4 Mo, with at least one of those over 0.6 Å above it; 1 Br bonded to 3 Mo; 1 Br bonded to 3 Mo, with at least one of those over 0.6 Å above it; 1 Br bonded to 4 Mo; 1 Br bonded to 5 Mo. Broken bonds of the surface's own: 16. New ones: 3."}, {"r²SCAN+rVV10_energy_above_this_one_eV_a_cell": 3.0, "added_atoms": "8 Br bonded to 1 Mo; 4 Br bonded to 3 Mo, with at least one of those over 0.6 Å above it; 2 Br bonded to 2 Mo; 2 Br bonded to 3 Mo. Broken bonds of the surface's own: 18. New ones: 2."}]}, "structure": {"about": "Relaxed in r²SCAN+rVV10, in Cartesian Å, and without its 32 deepest atoms.", "cell": [[10.891, 0.0, 0.0], [0.0, 8.893, 0.0], [0.0, 0.0, 28.0]], "added": ["Br 10.33 6.11 19.03", "Br 8.08 0.10 17.88", "Br 8.19 3.91 17.11", "Br 2.11 7.65 17.10", "Br 0.07 1.39 16.06", "Br 6.14 6.53 16.05", "Br 0.19 5.17 15.31", "Br 8.74 8.15 14.23", "Br 2.27 8.55 13.21", "Br 7.84 4.15 13.18", "Br 5.00 1.91 12.17", "Br 0.33 2.63 11.96", "Br 10.78 6.28 11.95", "Br 5.78 7.12 11.95", "Br 3.03 4.87 11.15", "Br 8.39 0.49 11.10"], "others": ["Mo 10.49 8.20 17.57", "Mo 8.27 6.47 17.57", "Mo 0.00 7.71 15.54", "Mo 8.66 5.97 15.53", "Mo 3.61 0.01 10.89", "Mo 9.08 4.46 10.85", "Mo 1.12 0.07 10.85", "Mo 6.56 4.49 10.84", "Mo 1.80 6.71 9.71", "Mo 4.52 6.66 9.67", "Mo 1.83 2.20 9.65", "Mo 9.99 2.21 9.65", "Mo 7.27 6.64 9.65", "Mo 7.26 2.31 9.65", "Mo 4.58 2.19 9.63", "Mo 9.98 6.62 9.56", "Mo 2.78 8.88 8.44", "Mo 2.79 4.46 8.43", "Mo 8.23 0.01 8.42", "Mo 5.47 0.03 8.41", "Mo 8.22 4.44 8.41", "Mo 0.02 4.46 8.38", "Mo 5.51 4.45 8.36", "Mo 0.06 8.88 8.36", "Mo 6.39 6.66 7.17", "Mo 0.95 2.21 7.17", "Mo 0.96 6.68 7.16", "Mo 6.40 2.24 7.15", "Mo 3.63 6.66 7.14", "Mo 3.65 2.24 7.12", "Mo 9.08 2.21 7.12", "Mo 9.08 6.68 7.10"]}, "notes_on_the_results": {"doubts": ["It's magnetic in r²SCAN+rVV10 (0.9 μB over all atoms) but hardly or not at all in RPBE, so that may be r²SCAN's known excess of magnetism.", "In r²SCAN+rVV10 the program warned of: density in vacuum.", "In RPBE the program warned of: density in vacuum.", "In rev-vdW-DF2 the program warned of: density in vacuum.", "Of the starting surface: It's magnetic in r²SCAN+rVV10 (1.5 μB over all atoms) but hardly or not at all in RPBE, so that may be r²SCAN's known excess of magnetism."]}, "run_times": ["r²SCAN+rVV10 relaxation of the starting surface in our DFT code, with other functionals' single points (64 atoms): 2,673 s on 32 vCPUs (AMD EPYC).", "r²SCAN+rVV10 relaxations of a gas in our DFT code, with other functionals' single points, 7 runs (1 to 6 atoms): 29 to 1,034 s each on 8 vCPUs (AMD EPYC).", "relaxations with the treatment undone, on the learned potential PET-MAD-S (1.6): 40 s on 32 vCPUs (AMD EPYC 9755).", "r²SCAN+rVV10 relaxations of the surfaces that products leave behind, in our DFT code, with other functionals' single points, 3 runs (63 to 79 atoms): 2,198 to 15,715 s each on 32 vCPUs (AMD EPYC, AMD EPYC 9755).", "basin hopping on the learned potentials PET-MAD-XS and PET-MAD-S (1.6), 3 runs (80 atoms): 1,703 to 1,870 s each on 16 vCPUs (AMD EPYC, Intel Xeon).", "random changes to structures, with no calculation, 4 runs: 4 to 6 s each on 4 vCPUs (AMD EPYC, Intel Xeon).", "relaxations with a learned potential, and not DFT, 6 runs (80 atoms): 1 to 42 s each on one shared H100.", "r²SCAN+rVV10 relaxations of a coverage's candidates in our DFT code, with other functionals' single points, 4 runs (80 atoms): 3,226 to 22,747 s each on 32 vCPUs (AMD EPYC, AMD EPYC 9755)."]}